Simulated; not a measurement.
{"formula": "Pr3Ga3Ge2O10S3", "space_group": "P-62c", "property": "relaxed structure and ground state", "method": {"name": "PBE", "program": "our DFT code", "in_general": "The crystal is relaxed with density functional theory in our DFT code, a plane-wave PAW code, using PBE, a GGA functional, with spin. DFT starts from a learned potential's guess (PET-MAD or PET-OMat) where that lies near the starting structure, and from the starting structure too where the guess goes far. A few collinear magnetic orders are tried wherever a moment survives, and the relaxation keeps the starting symmetry unless such an order lowers it. All this is at 0 K, for perfectly ordered crystals, without zero-point energy, spin–orbit coupling, a Hubbard U or long-range dispersion forces.", "caveats": ["Holding 4f in the core can leave false steps in formation energy against La and Lu, which keep it in the valence. We haven't measured them in PBE. A frozen 4f shell overstates the lanthanides' contraction. In our r²SCAN tests against measured cells, insulators' volumes were typically 2% too large with Pr or Nd and 1 to 2% too small with Dy to Tm, against 0.5% too large with Y, La or Lu.", "Pr's filled 4f level can really lie above the anions' bands, and narrow the gap greatly. Pr₂O₃'s measured optical gap is 3.9 eV (quoted by Boust et al., arXiv:2110.00400), while in our test HSE06 gave 5.3 with that shell frozen.", "The starting structure is from Yan et al., Dalton Transactions, 2025, doi:10.1039/d5dt01100k, with one misprinted coordinate corrected.", "Our PAW files hold the 4f electrons of Pr in the core, as those of a trivalent ion, so its 4f moments and levels are left out unless a method treats that shell by name."]}, "notes": ["Pr is calculated as trivalent, with its 4f electrons held in the core, so their moment and levels are left out. Its PAW file is pslibrary's, regenerated by Quantum ESPRESSO 7.5's atomic code with an added f projector that was set by agreement with VASP."], "values": {"volume_Å3_per_atom": 16.07, "density_g_per_cm3": 5.09, "formation_energy_eV_per_atom": -2.092, "band_gap_eV": 3.02, "magnetic_order_without_4f_moments": "none"}, "structure": {"cell": {"a": 10.216, "c": 7.466}, "sites": [["Pr", "6h", 0.0308, 0.3874, 0.25], ["Ga", "6g", 0.8109, 0, 0], ["Ge", "4f", "1/3", "2/3", 0.0066], ["O", "2c", "1/3", "2/3", 0.25], ["O", "6g", 0.1786, 0, 0], ["O", "12i", 0.1587, 0.5049, 0.5365], ["S", "6h", 0.0228, 0.6955, 0.25]], "relaxed_in": "PBE", "starting_structure": "a measured one, from a paper's table", "before_relaxation": {"space_group": "P-62c", "cell": {"a": 10.092, "c": 7.425}, "sites": [["Pr", "6h", 0.0239, 0.3814, 0.25], ["Ga", "6g", 0.8094, 0, 0], ["Ge", "4f", "1/3", "2/3", 0.0114], ["O", "2c", "1/3", "2/3", 0.25], ["O", "6g", 0.1764, 0, 0], ["O", "12i", 0.16, 0.5033, 0.5342], ["S", "6h", 0.0163, 0.6903, 0.25]]}}, "notes_on_the_results": {"notes": ["Relaxed Pr₃Ga₃Ge₂O₁₀S₃: space group P-62c, 42 atoms in the primitive cell, 16.07 Å³ per atom, 5.09 g/cm³", "Neighbours: Pr has 7 O at 2.38 to 2.98 Å and 2 S at 3.15 and 3.19 Å [1 more S at 3.95 Å]. Ga has 2 O at 1.88 Å (114° apart) and 2 S at 2.28 Å [GaO₂S₂ tetrahedron, angles 104 to 114°]. Ge has 4 O (3 at 1.75 and 1 at 1.82 Å) [GeO₄, with angles of 101 and 117°]. O1 has 2 Ge at 1.82 Å (180° apart) and 3 Pr at 2.98 Å. O2 has 2 Ga at 1.88 Å (126° apart) and 2 Pr at 2.73 Å. O3 has 1 Ge at 1.75 Å and 2 Pr at 2.38 and 2.48 Å. S has 2 Ga at 2.28 Å (110° apart) and 2 Pr at 3.15 and 3.19 Å. The shortest Ga–Ga distance is 3.35 Å, Pr–Ge 3.49 Å, Ge–Ge 3.63 Å, Pr–Ga 3.67 Å and Pr–Pr 3.77 Å.", "Formation energy: −2.092 eV per atom, from double hcp Pr (space group P6_3/mmc), α-Ga (space group Cmce), Ge (space group Fd-3m), O₂ molecules and orthorhombic S₈ (space group Fddd).", "Holding 4f in the core can leave false steps in formation energy against La and Lu, which keep it in the valence. We haven't measured them in PBE. A frozen 4f shell overstates the lanthanides' contraction. In our r²SCAN tests against measured cells, insulators' volumes were typically 2% too large with Pr or Nd and 1 to 2% too small with Dy to Tm, against 0.5% too large with Y, La or Lu. Pr's filled 4f level can really lie above the anions' bands, and narrow the gap greatly. Pr₂O₃'s measured optical gap is 3.9 eV (quoted by Boust et al., arXiv:2110.00400), while in our test HSE06 gave 5.3 with that shell frozen.", "Magnetism: no moments survive from a start with parallel spins. Pr's 4f moment is left out, since its 4f electrons are held in the core.", "Band gap (PBE): 3.02 eV. Whether it is direct is left open, since the calculated cell is nearly 2 copies of a smaller one, whose bands it folds together."]}, "run_times": {"this_calculation": ["The learned potential PET-OMat, first guess at the structure, which DFT may not use (42 atoms): 14 s on 4 vCPUs (AMD EPYC).", "Our DFT code, PBE single point, 2 runs (42 atoms): 63 s (80 k-points) and 99 s (3×3×3 k-mesh, spin-polarised) on 4 vCPUs (AMD EPYC).", "Our DFT code, PBE relaxation (42 atoms, 3×3×3 k-mesh, 8 steps): 1.9 min on 16 vCPUs (Intel Xeon).", "Our DFT code, PBE single point with band energies, 2 runs (42 atoms, 3×3×3 k-mesh): 55 s (bands at 12 k-points) and 62 s (bands at 24 k-points) on 16 vCPUs (Intel Xeon).", "Together these used 73 vCPU-minutes."]}}